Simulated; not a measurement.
{"formula": "MgInNpCl6", "space_group": "P-31c", "property": "Mössbauer parameters", "of": {"nucleus": "237Np"}, "method": {"name": "r²SCAN", "program": "dft", "known_error": "In our tests its isomer shifts missed 6 measured ones by 6 mm/s on average, of a range of 92."}, "notes": ["The parameters are for atoms at rest. They are calculated with harder PAW data than usual. Velocities are for the γ ray of 59.54 keV. They are calculated without the U, on the structure and in the magnetic order that r²SCAN+U gave. The coupling is eQVzz, for the ground level's tabulated quadrupole moment Q of +3886 mb (Stone, IAEA, INDC(NDS)-0833, 2021).", "The isomer shift is against NpAl₂, from the density at the nucleus by a straight line that is fitted to the measured shifts of 6 sites. So few sites, of which only one is in a metal, make the known error itself unsure. The one of Np(VI) was missed by 16 mm/s when it was left out of the fit. We haven't compared this nucleus's calculated couplings with measured ones.", "Spin–orbit coupling is left out, which can move the gradients at and beside In and Np. In our tests it moved some heavy elements' by next to nothing, and Bi's in Bi₂Se₃ by over half.", "The gradients are those of the magnetic state, whose order, uneven filling of the orbitals or slight distortion can give a site a gradient or an asymmetry that the structure's symmetry forbids.", "The remaining notes are on the crystal's structure and ground state.", "The ground state's moments on neptunium are the spins alone, without the orbital moments that spin–orbit coupling brings. The real moments on neptunium, and their order, may be quite different, or they may vanish.", "With spin–orbit coupling a gap in r²SCAN+U is usually too narrow, so it needn't be nearer the real one than the gap without.", "r²SCAN+U can choose the wrong magnetic order, or give one to a crystal that really has none."], "caution": "The crystal's structure or ground state is in some doubt; see the notes after the results.", "values": {"sites": {"Np": {"isomer_shift_mm_per_s": 29, "quadrupole_coupling_mm_per_s": null}}}, "structure": {"cell": {"a": 6.947, "c": 13.443}, "sites": [["Mg", "2c", "1/3", "2/3", 0.25], ["In", "2b", 0, 0, 0], ["Np", "2d", "2/3", "1/3", 0.25], ["Cl", "12i", 0.0267, 0.3822, 0.1418]], "relaxed_in": "r²SCAN+U (U = 1 eV on Np)", "starting_structure": "a calculated one from the Alexandria database"}, "ground_state": {"method": "r²SCAN+U", "program": "dft", "energy_above_hull_meV_per_atom": 60, "magnetic_order": "ferromagnetic", "kind_of_order_is_decided_in_this_method": false}, "notes_on_the_results": {"notes": ["At Np the calculation gives a quadrupole coupling eQVzz of +34.51 mm/s, from Vzz = +17.6 along c and η = 0, with Vzz in 10²¹ V/m².", "No quadrupole coupling is given as a value, since the f shell may be partly filled, and this calculation can't be relied on for which of its orbitals are filled.", "No hyperfine field is given, since at Np it usually comes mostly from the 5f electrons' orbital moment, which needs spin–orbit coupling.", "The remaining notes are on the crystal's structure and ground state.", "The magnetic order is undecided, since the lowest states are too close to rank with confidence.", "The electrons with a U may settle in several states, and this is the lowest that a search found in this cell."]}, "run_times": {"this_property": ["r²SCAN single point (18 atoms, 32 k-points, spin-polarised): 1.7 min on 4 vCPUs (Intel Xeon).", "r²SCAN single point (18 atoms, 75 k-points, spin-polarised): 33 s on 16 vCPUs (Intel Xeon).", "r²SCAN single point with electric field gradients (18 atoms, 75 k-points, spin-polarised, 800 eV cutoff): 2.2 min on 16 vCPUs (Intel Xeon).", "Together these used 50 vCPU-minutes."]}}